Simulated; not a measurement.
{"formula": "MgZr5Zn6", "space_group": "Immm", "property": "relaxed structure and formation energy", "method": {"name": "r²SCAN", "program": "dft", "known_error": "On alloys and other crystals with few anions or none in our tests, it missed measured formation enthalpies by 0.05 eV per atom and volumes by 1.5% on average. Its competing phases and elements may have used any of our builds. Put on one zero, their energies agreed within 0.13 meV per atom in nine of ten, but about one magnetic run in fifty ended in another state."}, "notes": ["A learned potential took the relaxation's first steps, and DFT finished it. No distortion of lower symmetry was looked for, except any that an order of spins or orbitals brings, so the crystal may be unstable against one.", "The hull is built from a list of measured and predicted phases of these elements, in the same method. Most of those were relaxed by a learned potential and then loosely by DFT, which in a few left the potential's cell as it was.", "In our tests the cohesive energies of 22 transition metals missed by 0.4 eV per atom on average, and a compound carries its elements' errors in proportion.", "The states at the Fermi level are averaged over about 0.1 eV.", "A label such as Zr1 counts that element's sites, in the structure's order.", "The formation energy is relative to hcp Mg, ω-Zr (lower in r²SCAN than its usual form) and hcp Zn.", "Our list of phases has no other structure of this formula, so none was compared."], "values": {"formation_energy_eV_per_atom": -0.279, "energy_above_hull_meV_per_atom": 29, "cohesive_energy_eV_per_atom": 3.53, "band_gap_eV": 0.0, "states_at_fermi_level_per_eV_per_atom": 0.52, "unenhanced_sommerfeld_coefficient_mJ_per_K2_per_mol_of_atoms": 1.23, "density_g_per_cm3": 6.66, "volume_Å3_per_atom": 18.14, "magnetic_order": "none", "dimensions_of_bonding": 3, "is_polar": false, "nearest_neighbours_Å": {"Zr–Zn": 2.82, "Mg–Zn": 2.83}, "neighbours": {"Mg": "8 Zn (4 at 2.83 and 4 at 2.84 Å) and 6 Zr (4 at 3.27 and 2 at 3.34 Å)", "Zr1": "8 Zn (4 at 2.88 and 4 at 2.89 Å), 4 Zr at 3.30 Å and 2 Mg at 3.34 Å", "Zr2": "8 Zn (4 at 2.87, 2 at 2.88 and 2 at 2.91 Å) and 6 Zr (2 at 3.30, 2 at 3.32 and 2 at 3.34 Å)", "Zr3": "8 Zn (2 at 2.82, 4 at 2.84 and 2 at 2.95 Å), 2 Mg at 3.27 Å and 4 Zr (2 at 3.32 and 2 at 3.34 Å)", "Zn1": "6 Zr (2 at 2.82, 2 at 2.89 and 2 at 2.91 Å), 2 Mg at 2.83 Å and 5 Zn (1 at 3.24 and 4 at 3.28 Å)", "Zn2": "7 Zr at 2.84 to 2.95 Å, 1 Mg at 2.84 Å and 6 Zn (3 at 3.28, 2 at 3.33 and 1 at 3.40 Å)"}, "lowest_mixture_of_other_formulas": [{"formula": "ZrZn", "space_group": "Pm-3m", "share_of_atoms": 0.667, "formation_energy_eV_per_atom": -0.322, "structure_is_from": "the Materials Project"}, {"formula": "ZrZn2", "space_group": "Fd-3m", "share_of_atoms": 0.25, "formation_energy_eV_per_atom": -0.374, "structure_is_from": "the Materials Project"}, {"formula": "Mg", "share_of_atoms": 0.083}], "energy_above_that_mixture_meV_per_atom": 29}, "structure": {"cell": {"a": 4.63, "b": 6.687, "c": 14.059}, "sites": [["Mg", "2a", 0, 0, 0], ["Zr", "2d", 0.5, 0, 0.5], ["Zr", "4i", 0, 0, 0.333], ["Zr", "4j", 0.5, 0, 0.1639], ["Zn", "4h", 0, 0.2577, 0.5], ["Zn", "8l", 0, 0.2455, 0.1651]], "relaxed_in": "r²SCAN", "before_relaxation": {"source": "a calculated one from the Alexandria database", "space_group": "Immm", "cell": {"a": 4.644, "b": 6.772, "c": 14.091}, "sites": [["Mg", "2a", 0, 0, 0], ["Zr", "2d", 0.5, 0, 0.5], ["Zr", "4i", 0, 0, 0.3343], ["Zr", "4j", 0.5, 0, 0.1665], ["Zn", "4h", 0, 0.2617, 0.5], ["Zn", "8l", 0, 0.2439, 0.1643]]}}, "notes_on_the_results": {"notes": ["No lower state came from starting with parallel or opposed spins."]}, "run_times": {"relaxation_and_ground_state": ["The learned potential PET-MAD, first guess at the structure, which DFT may not use (12 atoms): 11 s on 4 vCPUs (AMD EPYC).", "r²SCAN single point, 8 runs (12 atoms): from 10 s (144 k-points, light settings) to 42 s (144 k-points, spin-polarised, light settings) on 4 vCPUs (AMD EPYC), summing to 3.1 min.", "r²SCAN single point, 3 runs: from 9 s (12 atoms, 432 k-points) to 20 s (24 atoms, 72 k-points, spin-polarised, light settings) on 16 vCPUs (AMD EPYC), summing to 48 s.", "r²SCAN relaxation (12 atoms, 200 k-points, 5 steps): 12 s on 16 vCPUs (AMD EPYC).", "r²SCAN single point with band energies (12 atoms, 192 k-points, bands at 175 k-points): 20 s on 16 vCPUs (AMD EPYC).", "Together these used 34 vCPU-minutes."]}}